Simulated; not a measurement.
{"formula": "Hg2PuF8", "space_group": "I-4", "property": "Bader charges", "method": {"name": "r²SCAN+U (U = 1 eV on Pu), with Bader's analysis of the density", "program": "our DFT code", "known_error": "In our tests on over 100 crystals, our DFT code's and VASP's mean charges of an element differed by 0.01 e in the median, and by about 0.3 e at most, in perchlorates, where our DFT code's match a calculation with all the electrons."}, "notes": ["A Bader charge is not an oxidation state: in a salt it's usually smaller, and in an alloy it also counts how the atoms share the space.", "Our own script averages the atoms' charges, and gives any maximum of the density on a bond between two like atoms of a non-metal or metalloid to those atoms.", "The values leave out spin–orbit coupling.", "The remaining notes are on the crystal's structure and ground state.", "An order of f orbitals can distort a crystal far more here than it really does.", "r²SCAN+U can choose the wrong magnetic order, or give one to a crystal that really has none."], "caution": "The crystal's structure or ground state is in some doubt; see the notes after the results.", "structure": {"cell": {"a": 5.37, "c": 11.517}, "sites": [["Hg", "4e", 0, 0, 0.3272], ["Pu", "2a", 0, 0, 0], ["F", "8g", 0.1556, 0.202, 0.1652], ["F", "8g", 0.1829, 0.7245, 0.5588]], "relaxed_in": "r²SCAN+U (U = 1 eV on Pu)", "starting_structure": "a calculated one, made by putting other elements into a structure from the Materials Project or the Crystallography Open Database and relaxing it with the learned potential PET-OMat"}, "values": {"mean_charges_e": {"Hg": 1.4, "Pu": 2.83, "F": -0.7}, "mean_basin_volumes_Å3": {"Hg": 18.4, "Pu": 14.8, "F": 14.2}}, "ground_state": {"method": "r²SCAN+U", "program": "our DFT code", "energy_above_hull_meV_per_atom": 35, "magnetic_order": "ferromagnetic", "kind_of_order_is_decided_in_this_method": false}, "notes_on_the_results": {"notes": ["The remaining notes are on the crystal's structure and ground state.", "The ground state's moments on plutonium are the spins alone, without the orbital moments that spin–orbit coupling brings. The real moments on plutonium, and their order, may be quite different, or they may vanish.", "The magnetic order is undecided, since the lowest states are too close to rank with confidence.", "The gap depends on the order: in r²SCAN+U and on the same k-points, another state, with opposed spins and no net moment, has a gap that is 0.06 eV wider.", "An order of the f orbitals strains the crystal by up to 2.1% and shifts atoms by up to 0.08 Å, which is averaged out in the structure that is given."]}, "run_times": {"this_property": ["Our DFT code, r²SCAN+U single point with Bader charges (11 atoms, 240 k-points, spin-polarised): 28 s on 16 vCPUs (AMD EPYC)."]}}